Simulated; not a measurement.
{"formula": "SbSeI", "space_group": "Pnma", "property": "relaxed structure and ground state", "method": {"name": "r²SCAN+D3", "program": "dft", "in_general": "The crystal is relaxed with density functional theory in a plane-wave PAW code, using r²SCAN+D3, with spin. That is r²SCAN, a meta-GGA functional, with the D3(BJ) correction for dispersion forces. DFT starts from a learned potential's guess (PET-MAD or PET-OMat) where that lies near the starting structure, and from the starting structure too where the guess goes far. A few collinear magnetic orders are tried wherever a moment survives, and the relaxation keeps the starting symmetry unless such an order lowers it. All this is at 0 K, for perfectly ordered crystals, without zero-point energy, spin–orbit coupling or a Hubbard U. D3 adds an attraction between pairs of atoms, whose strength goes by their elements and their numbers of neighbours. It is used with Becke–Johnson damping and without its three-body term. D4 has one, but its pair terms differ too, since they depend on charges and have other fitted numbers. In the binding between layers, chains or molecules, that difference outweighed the triples in about half of 38 crystals that we compared. For some elements the pairs' strength can change abruptly with the number of neighbours, which put steps of up to 75 meV per atom in the energies of their measured crystals as we scaled the cells. Such steps turned up with Cr, Mn, Fe, Co, Ni, Ge, Mo, Tc, Ru, Pd, In, Sn, W, Re, Tl and Pb, though seldom with some of them.", "caveats": ["Spin–orbit coupling, which is left out, may narrow this gap. In our tests on 207 iodides, pooled over methods from PBE and r²SCAN to hybrids and G₀W₀, it took 0.2 eV off the gap in the median, and up to 0.5."]}, "structure": {"cell": {"a": 8.859, "b": 4.14, "c": 10.525}, "sites": [["Sb", "4c", 0.1135, 0.25, 0.1296], ["Se", "4c", 0.3357, 0.25, 0.4548], ["I", "4c", 0.0163, 0.25, 0.6747]], "relaxed_in": "r²SCAN+D3", "starting_structure": "a measured one from the Crystallography Open Database", "before_relaxation": {"space_group": "Pnma", "cell": {"a": 8.698, "b": 4.127, "c": 10.412}, "sites": [["Sb", "4c", 0.1183, 0.25, 0.1285], ["Se", "4c", 0.3346, 0.25, 0.4518], ["I", "4c", 0.0156, 0.25, 0.6735]]}}, "values": {"volume_Å3_per_atom": 32.17, "density_g_per_cm3": 5.64, "formation_energy_eV_per_atom": -0.362, "band_gap_eV": 1.66, "least_direct_gap_eV": 1.7, "magnetic_order": "none"}, "measured": ["Measured at an unlisted temperature: a = 8.698 Å, b = 4.127 Å and c = 10.412 Å (Ibanez et al., Journal of Solid State Chemistry, 1983; COD 1008204). The relaxed volume is 3.3% larger. In the measured cell, the relaxed fractional coordinates put every atom within 0.05 Å of its measured place."], "notes_on_the_results": {"notes": ["Relaxed SbSeI: space group Pnma, 12 atoms in the primitive cell, 32.17 Å³ per atom, 5.64 g/cm³", "Neighbours: Sb has 3 Se (1 at 2.62 and 2 at 2.81 Å) and 2 I at 3.14 Å. Se has 3 Sb (1 at 2.62 and 2 at 2.81 Å). I has 2 Sb at 3.14 Å (83° apart). The shortest Sb–Sb distance is 3.97 Å.", "The strongest bonds, judged by their lengths, form chains, and the shortest contact between those is Se–I at 3.66 Å.", "Formation energy: −0.362 eV per atom, from rhombohedral Sb (space group R-3m), trigonal Se (space group P3_121) and solid I₂ (space group Cmce).", "Magnetism: no moments survive from a start with parallel spins.", "Band gap (r²SCAN+D3): 1.66 eV, indirect, from a point near k = (0, 0, 0.43) to a point near k = (0.37, 0, 0.43). At their nearest, the two edges' k-points lie 0.26 Å⁻¹ apart. The least direct gap is 1.70 eV, at a point near k = (0.27, 0, 0.36). Spin–orbit coupling, which is left out, may narrow this gap. In our tests on 207 iodides, pooled over methods from PBE and r²SCAN to hybrids and G₀W₀, it took 0.2 eV off the gap in the median, and up to 0.5. Here k is in the reciprocal axes of the conventional cell."]}, "run_times": {"this_calculation": ["r²SCAN+D3 single point (12 atoms, 36 k-points, spin-polarised): 12 s on 4 vCPUs (AMD EPYC).", "r²SCAN+D3 relaxation (12 atoms, 36 k-points, 10 steps): 25 s on 4 vCPUs (AMD EPYC).", "r²SCAN+D3 relaxation (12 atoms, 108 k-points, 6 steps): 13 s on 16 vCPUs (AMD EPYC).", "r²SCAN+D3 single point with band energies, 2 runs (12 atoms, 36 k-points): 8 s (bands at 49 k-points) and 16 s (bands at 68 k-points) on 16 vCPUs (AMD EPYC).", "r²SCAN+D3 single point with band energies, 2 runs (12 atoms, 36 k-points): 9 s (bands at 17 k-points) and 11 s (bands at 31 k-points) on 4 vCPUs (AMD EPYC).", "s-dftd3, D3 dispersion energies at several volumes (12 atoms): 1 s on 4 vCPUs (AMD EPYC).", "Together these used 14 vCPU-minutes."]}}